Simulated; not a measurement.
{"material": "amorphous Si₀.₈Y₀.₂O₁.₉ on GaN", "family": "amorphous insulators on GaN and silicon carbide", "design": {"channel": "GaN", "host": "Si", "guest": "Y", "share": 0.2, "nitrogen": 0}, "what": "one periodic stack of amorphous Si₀.₈Y₀.₂O₁.₉ and GaN(0001), with two interfaces", "formula": "Ga120Y8H18N120O85Si32", "method": "Quenched from the melt with the learned potential PET-MAD, and partly relaxed in r²SCAN with the channel's inner planes held. The barriers use this stack's line-up, HSE06 edges for the channel, and dielectric-dependent PBE0 edges for the vibrating glass. The channel is two mirrored halves, whose backs are capped with hydrogen and face each other across a gap.", "check_against_measurements": {"summary": "Barriers for holes were compared with 18 photoemission values from three groups, mostly of simple oxides on GaN. A change of insulator within one group's values was 0.63 eV off, against 1.03 eV for predicting no change, but among the metal oxides alone it was hardly better than predicting no change. Barriers for electrons failed the same check (1.6 eV off, no better than no change), and oxynitrides, the interface's own dipole and the other properties are unchecked.", "properties": {"barrier for holes": {"bar": "missed, with an error in a change of 0.63 eV, where 0.5 was allowed and predicting no change gives 1.03", "least_change_taken_as_resolved": "0.65 eV"}}, "failed": {"barrier for electrons": "an error in a change of 1.63 eV, against a bar of 0.50 and 1.60 for predicting no change"}}, "known_limit": "Against 12 measured cases on GaN and SiC, ten of this method's conduction edges were within about 0.8 eV, as often high as low. MgO's was about 3 eV too low, and that of an oxide of Al and Ti 1.5 eV too high. So a change in the barrier for electrons between insulators was no better than predicting none.", "caveats": ["By our own rule, a cell is partly crystallised if its cations' strongest Bragg peak is over half a perfect crystal's. Glassy ones have 0.15 to 0.4 of it, and some lie between.", "The hybrid's gaps of these glasses can miss those of real films by about 2 eV either way. Silica's is 9.9 eV against a measured 8.9 (Afanas'ev and Stesmans, 2000), and MgO's barriers on GaN are 2.3 eV for holes and 0.1 for electrons, against a measured 1.2 and 2.8 (Supardan and colleagues, 2019)."], "against_photoemission": "This very pair wasn't compared. In the check's SiO₂ on GaN, the barrier for holes is within 0.1 eV of the median of 2 series of measurements (whose values span 1.2 eV). This design may miss by another amount.", "quench_ps": 13.8, "partly_crystallised": false, "strongest_bragg_peak_of_the_cations": 0.323, "barriers_ev": {"electrons": 3.484, "holes": 1.907}, "r2scan_gap_at_one_k_point_ev": 1.873, "largest_force_left_ev_angstrom": 0.09, "structure_from_learned_potential": {"lattice_angstrom": [[9.567, 5.524, 0.0], [-9.567, 5.524, 0.0], [0.0, 0.0, 47.097]], "sites_fractional": [["Ga", 0.0112, 0.4931, 0.5959], ["Ga", 0.164, 0.8291, 0.5923], ["Ga", 0.9973, 0.9932, 0.5881], ["Ga", 0.1689, 0.3274, 0.5947], ["Ga", 0.3181, 0.6547, 0.5926], ["Ga", 0.3354, 0.1608, 0.5948], ["Ga", 0.5036, 0.4949, 0.5931], ["Ga", 0.6619, 0.8262, 0.5992], ["Ga", 0.5082, 0.998, 0.5993], ["Ga", 0.666, 0.3235, 0.5972], ["Ga", 0.8309, 0.6564, 0.5989], ["Ga", 0.8316, 0.1666, 0.5964], ["N", 0.1605, 0.6657, 0.5788], ["N", 0.3383, 0.9962, 0.5819], ["N", 0.1667, 0.1606, 0.5816], ["N", 0.3349, 0.4946, 0.5813], ["N", 0.4935, 0.8227, 0.5844], ["N", 0.5007, 0.3262, 0.5819], ["N", 0.672, 0.6668, 0.5826], ["N", 0.8299, 0.9948, 0.584], ["N", 0.6663, 0.1635, 0.5802], ["N", 0.8382, 0.4935, 0.5848], ["N", 0.9921, 0.8245, 0.5815], ["N", 0.0052, 0.3274, 0.5809], ["Ga", 0.1655, 0.6661, 0.5388], ["Ga", 0.3359, 0.0, 0.5408], ["Ga", 0.1684, 0.1678, 0.5395], ["Ga", 0.3338, 0.4995, 0.54], ["Ga", 0.4997, 0.8334, 0.5418], ["Ga", 0.501, 0.332, 0.5405], ["Ga", 0.6686, 0.668, 0.5412], ["Ga", 0.8302, 0.9997, 0.5407], ["Ga", 0.6659, 0.1664, 0.5404], ["Ga", 0.8339, 0.4986, 0.542], ["Ga", 0.9982, 0.8298, 0.5396], ["Ga", 0.0001, 0.3328, 0.5403], ["N", 0.0, 0.5, 0.527], ["N", 0.1667, 0.8333, 0.527], ["N", 0.0, 0.0, 0.527], ["N", 0.1667, 0.3333, 0.527], ["N", 0.3333, 0.6667, 0.527], ["N", 0.3333, 0.1667, 0.527], ["N", 0.5, 0.5, 0.527], ["N", 0.6667, 0.8333, 0.527], ["N", 0.5, 0.0, 0.527], ["N", 0.6667, 0.3333, 0.527], ["N", 0.8333, 0.6667, 0.527], ["N", 0.8333, 0.1667, 0.527], ["Ga", 0.0, 0.5, 0.4855], ["Ga", 0.1667, 0.8333, 0.4855], ["Ga", 0.0, 0.0, 0.4855], ["Ga", 0.1667, 0.3333, 0.4855], ["Ga", 0.3333, 0.6667, 0.4855], ["Ga", 0.3333, 0.1667, 0.4855], ["Ga", 0.5, 0.5, 0.4855], ["Ga", 0.6667, 0.8333, 0.4855], ["Ga", 0.5, 0.0, 0.4855], ["Ga", 0.6667, 0.3333, 0.4855], ["Ga", 0.8333, 0.6667, 0.4855], ["Ga", 0.8333, 0.1667, 0.4855], ["N", 0.1667, 0.6667, 0.4719], ["N", 0.3333, 1.0, 0.4719], ["N", 0.1667, 0.1667, 0.4719], ["N", 0.3333, 0.5, 0.4719], ["N", 0.5, 0.8333, 0.4719], ["N", 0.5, 0.3333, 0.4719], ["N", 0.6667, 0.6667, 0.4719], ["N", 0.8333, 1.0, 0.4719], ["N", 0.6667, 0.1667, 0.4719], ["N", 0.8333, 0.5, 0.4719], ["N", 0.0, 0.8333, 0.4719], ["N", 1.0, 0.3333, 0.4719], ["Ga", 0.1667, 0.6667, 0.4303], ["Ga", 0.3333, 1.0, 0.4303], ["Ga", 0.1667, 0.1667, 0.4303], ["Ga", 0.3333, 0.5, 0.4303], ["Ga", 0.5, 0.8333, 0.4303], ["Ga", 0.5, 0.3333, 0.4303], ["Ga", 0.6667, 0.6667, 0.4303], ["Ga", 0.8333, 1.0, 0.4303], ["Ga", 0.6667, 0.1667, 0.4303], ["Ga", 0.8333, 0.5, 0.4303], ["Ga", 0.0, 0.8333, 0.4303], ["Ga", 1.0, 0.3333, 0.4303], ["N", 0.0, 0.5, 0.4167], ["N", 0.1667, 0.8333, 0.4167], ["N", 0.0, 0.0, 0.4167], ["N", 0.1667, 0.3333, 0.4167], ["N", 0.3333, 0.6667, 0.4167], ["N", 0.3333, 0.1667, 0.4167], ["N", 0.5, 0.5, 0.4167], ["N", 0.6667, 0.8333, 0.4167], ["N", 0.5, 0.0, 0.4167], ["N", 0.6667, 0.3333, 0.4167], ["N", 0.8333, 0.6667, 0.4167], ["N", 0.8333, 0.1667, 0.4167], ["Ga", 0.0, 0.5, 0.3752], ["Ga", 0.1667, 0.8333, 0.3752], ["Ga", 0.0, 0.0, 0.3752], ["Ga", 0.1667, 0.3333, 0.3752], ["Ga", 0.3333, 0.6667, 0.3752], ["Ga", 0.3333, 0.1667, 0.3752], ["Ga", 0.5, 0.5, 0.3752], ["Ga", 0.6667, 0.8333, 0.3752], ["Ga", 0.5, 0.0, 0.3752], ["Ga", 0.6667, 0.3333, 0.3752], ["Ga", 0.8333, 0.6667, 0.3752], ["Ga", 0.8333, 0.1667, 0.3752], ["N", 0.1667, 0.6667, 0.3616], ["N", 0.3333, 1.0, 0.3616], ["N", 0.1667, 0.1667, 0.3616], ["N", 0.3333, 0.5, 0.3616], ["N", 0.5, 0.8333, 0.3616], ["N", 0.5, 0.3333, 0.3616], ["N", 0.6667, 0.6667, 0.3616], ["N", 0.8333, 1.0, 0.3616], ["N", 0.6667, 0.1667, 0.3616], ["N", 0.8333, 0.5, 0.3616], ["N", 0.0, 0.8333, 0.3616], ["N", 1.0, 0.3333, 0.3616], ["H", 0.3333, 1.0, 0.3399], ["H", 0.1667, 0.1667, 0.3399], ["H", 0.3333, 0.5, 0.3399], ["H", 0.5, 0.8333, 0.3399], ["H", 0.6667, 0.6667, 0.3399], ["H", 0.6667, 0.1667, 0.3399], ["H", 0.8333, 0.5, 0.3399], ["H", 0.0, 0.8333, 0.3399], ["H", 1.0, 0.3333, 0.3399], ["Ga", 0.9956, 0.4961, 0.9988], ["Ga", 0.1643, 0.8282, 0.9998], ["Ga", 0.9996, 0.9994, 1.0], ["Ga", 0.1657, 0.3326, 0.0015], ["Ga", 0.3271, 0.6632, 0.0007], ["Ga", 0.3323, 0.1663, 0.0002], ["Ga", 0.4987, 0.5032, 0.9989], ["Ga", 0.6649, 0.8312, 0.9983], ["Ga", 0.4949, 0.0, 0.0042], ["Ga", 0.6659, 0.3417, 0.9987], ["Ga", 0.8341, 0.6795, 0.9964], ["Ga", 0.835, 0.1763, 0.0037], ["N", 0.1626, 0.6612, 0.0141], ["N", 0.3263, 0.9983, 0.0146], ["N", 0.1634, 0.1646, 0.0143], ["N", 0.3317, 0.4988, 0.014], ["N", 0.4982, 0.8304, 0.0141], ["N", 0.4972, 0.3359, 0.0131], ["N", 0.6659, 0.6686, 0.0133], ["N", 0.83, 0.0026, 0.011], ["N", 0.6674, 0.1739, 0.0134], ["N", 0.8336, 0.5095, 0.0119], ["N", 0.0009, 0.8357, 0.0134], ["N", 0.0016, 0.3324, 0.0158], ["Ga", 0.1661, 0.6656, 0.0551], ["Ga", 0.3308, 0.9995, 0.0556], ["Ga", 0.1664, 0.1664, 0.0552], ["Ga", 0.3338, 0.4999, 0.0551], ["Ga", 0.4998, 0.8316, 0.0553], ["Ga", 0.4996, 0.3341, 0.0546], ["Ga", 0.6671, 0.6665, 0.0546], ["Ga", 0.8328, 0.9994, 0.0548], ["Ga", 0.667, 0.1688, 0.0556], ["Ga", 0.8339, 0.5023, 0.0538], ["Ga", 0.9998, 0.8327, 0.0547], ["Ga", 0.0013, 0.3344, 0.0564], ["N", 0.0, 0.5, 0.0687], ["N", 0.1667, 0.8333, 0.0687], ["N", 0.0, 0.0, 0.0687], ["N", 0.1667, 0.3333, 0.0687], ["N", 0.3333, 0.6667, 0.0687], ["N", 0.3333, 0.1667, 0.0687], ["N", 0.5, 0.5, 0.0687], ["N", 0.6667, 0.8333, 0.0687], ["N", 0.5, 0.0, 0.0687], ["N", 0.6667, 0.3333, 0.0687], ["N", 0.8333, 0.6667, 0.0687], ["N", 0.8333, 0.1667, 0.0687], ["Ga", 0.0, 0.5, 0.1103], ["Ga", 0.1667, 0.8333, 0.1103], ["Ga", 0.0, 0.0, 0.1103], ["Ga", 0.1667, 0.3333, 0.1103], ["Ga", 0.3333, 0.6667, 0.1103], ["Ga", 0.3333, 0.1667, 0.1103], ["Ga", 0.5, 0.5, 0.1103], ["Ga", 0.6667, 0.8333, 0.1103], ["Ga", 0.5, 0.0, 0.1103], ["Ga", 0.6667, 0.3333, 0.1103], ["Ga", 0.8333, 0.6667, 0.1103], ["Ga", 0.8333, 0.1667, 0.1103], ["N", 0.1667, 0.6667, 0.1239], ["N", 0.3333, 1.0, 0.1239], ["N", 0.1667, 0.1667, 0.1239], ["N", 0.3333, 0.5, 0.1239], ["N", 0.5, 0.8333, 0.1239], ["N", 0.5, 0.3333, 0.1239], ["N", 0.6667, 0.6667, 0.1239], ["N", 0.8333, 1.0, 0.1239], ["N", 0.6667, 0.1667, 0.1239], ["N", 0.8333, 0.5, 0.1239], ["N", 0.0, 0.8333, 0.1239], ["N", 1.0, 0.3333, 0.1239], ["Ga", 0.1667, 0.6667, 0.1654], ["Ga", 0.3333, 1.0, 0.1654], ["Ga", 0.1667, 0.1667, 0.1654], ["Ga", 0.3333, 0.5, 0.1654], ["Ga", 0.5, 0.8333, 0.1654], ["Ga", 0.5, 0.3333, 0.1654], ["Ga", 0.6667, 0.6667, 0.1654], ["Ga", 0.8333, 1.0, 0.1654], ["Ga", 0.6667, 0.1667, 0.1654], ["Ga", 0.8333, 0.5, 0.1654], ["Ga", 0.0, 0.8333, 0.1654], ["Ga", 1.0, 0.3333, 0.1654], ["N", 0.0, 0.5, 0.179], ["N", 0.1667, 0.8333, 0.179], ["N", 0.0, 0.0, 0.179], ["N", 0.1667, 0.3333, 0.179], ["N", 0.3333, 0.6667, 0.179], ["N", 0.3333, 0.1667, 0.179], ["N", 0.5, 0.5, 0.179], ["N", 0.6667, 0.8333, 0.179], ["N", 0.5, 0.0, 0.179], ["N", 0.6667, 0.3333, 0.179], ["N", 0.8333, 0.6667, 0.179], ["N", 0.8333, 0.1667, 0.179], ["Ga", 0.0, 0.5, 0.2206], ["Ga", 0.1667, 0.8333, 0.2206], ["Ga", 0.0, 0.0, 0.2206], ["Ga", 0.1667, 0.3333, 0.2206], ["Ga", 0.3333, 0.6667, 0.2206], ["Ga", 0.3333, 0.1667, 0.2206], ["Ga", 0.5, 0.5, 0.2206], ["Ga", 0.6667, 0.8333, 0.2206], ["Ga", 0.5, 0.0, 0.2206], ["Ga", 0.6667, 0.3333, 0.2206], ["Ga", 0.8333, 0.6667, 0.2206], ["Ga", 0.8333, 0.1667, 0.2206], ["N", 0.1667, 0.6667, 0.2342], ["N", 0.3333, 1.0, 0.2342], ["N", 0.1667, 0.1667, 0.2342], ["N", 0.3333, 0.5, 0.2342], ["N", 0.5, 0.8333, 0.2342], ["N", 0.5, 0.3333, 0.2342], ["N", 0.6667, 0.6667, 0.2342], ["N", 0.8333, 1.0, 0.2342], ["N", 0.6667, 0.1667, 0.2342], ["N", 0.8333, 0.5, 0.2342], ["N", 0.0, 0.8333, 0.2342], ["N", 1.0, 0.3333, 0.2342], ["H", 0.3333, 1.0, 0.2558], ["H", 0.1667, 0.1667, 0.2558], ["H", 0.3333, 0.5, 0.2558], ["H", 0.5, 0.8333, 0.2558], ["H", 0.6667, 0.6667, 0.2558], ["H", 0.6667, 0.1667, 0.2558], ["H", 0.8333, 0.5, 0.2558], ["H", 0.0, 0.8333, 0.2558], ["H", 1.0, 0.3333, 0.2558], ["Si", 0.0902, 0.5599, 0.6855], ["O", 0.401, 0.5262, 0.724], ["O", 0.477, 0.9988, 0.9665], ["O", 0.4093, 0.9487, 0.6394], ["Y", 0.5481, 0.9008, 0.6679], ["O", 0.196, 0.7288, 0.6879], ["O", 0.1956, 0.0034, 0.7831], ["O", 0.1347, 0.7716, 0.9633], ["O", 0.176, 0.1901, 0.9152], ["O", 0.665, 0.4929, 0.9121], ["O", 0.0921, 0.6296, 0.9147], ["Si", 0.2743, 0.9665, 0.6443], ["O", 0.3756, 0.3681, 0.8299], ["O", 0.4606, 0.6682, 0.9138], ["Si", 0.5748, 0.9735, 0.9463], ["O", 0.2137, 0.4357, 0.8912], ["Si", 0.8793, 0.6116, 0.6668], ["O", 0.3945, 0.6106, 0.6493], ["Si", 0.7554, 0.4962, 0.7257], ["O", 0.9591, 0.2495, 0.9105], ["O", 0.6845, 0.1176, 0.6766], ["O", 0.8367, 0.6958, 0.8212], ["O", 0.1413, 0.1758, 0.8054], ["Si", 0.4435, 0.6882, 0.7327], ["O", 0.773, 0.5076, 0.6911], ["Si", 0.7426, 0.4469, 0.9354], ["O", 0.8108, 0.9704, 0.735], ["O", 0.9431, 0.2487, 0.7388], ["O", 0.1595, 0.2058, 0.8621], ["O", 0.7888, 0.3516, 0.9174], ["Si", 0.549, 0.6168, 0.6503], ["O", 0.7984, 0.3879, 0.7408], ["Si", 0.2205, 0.5575, 0.779], ["O", 0.9774, 0.7625, 0.6823], ["Y", 0.1687, 0.5585, 0.8533], ["Si", 0.9525, 0.3993, 0.7424], ["O", 0.8169, 0.8576, 0.7827], ["O", 0.479, 0.7918, 0.7068], ["O", 0.1258, 0.3773, 0.8319], ["Si", 0.7675, 0.7952, 0.8166], ["O", 0.2859, 0.4587, 0.7813], ["O", 0.6427, 0.7796, 0.639], ["O", 0.1024, 0.8803, 0.8375], ["Si", 0.921, 0.889, 0.939], ["O", 0.601, 0.7023, 0.8128], ["O", 0.59, 0.722, 0.75], ["Si", 0.9865, 0.7135, 0.8284], ["O", 0.6205, 0.8766, 0.8774], ["O", 0.1391, 0.8767, 0.7275], ["O", 0.382, 0.3346, 0.6884], ["Si", 0.1337, 0.8327, 0.6958], ["O", 0.3458, 0.9288, 0.8164], ["Si", 0.0367, 0.7046, 0.9359], ["O", 0.5182, 0.5651, 0.9615], ["O", 0.6113, 0.4132, 0.8574], ["Si", 0.1831, 0.183, 0.9491], ["O", 0.0102, 0.8283, 0.9234], ["Y", 0.4845, 0.4767, 0.7728], ["Y", 0.1993, 0.181, 0.6723], ["Si", 0.1963, 0.1519, 0.7752], ["O", 0.4591, 0.1836, 0.8299], ["O", 0.0602, 0.0878, 0.7536], ["O", 0.5012, 0.9375, 0.916], ["O", 0.234, 0.9798, 0.6775], ["Si", 0.4722, 0.6675, 0.9477], ["O", 0.8324, 0.9206, 0.839], ["Si", 0.7078, 0.8811, 0.7615], ["O", 0.596, 0.6256, 0.8749], ["O", 0.4083, 0.3657, 0.8915], ["O", 0.2913, 0.1158, 0.6331], ["O", 0.1624, 0.4689, 0.6767], ["Si", 0.8047, 0.216, 0.9171], ["O", 0.0277, 0.5028, 0.7158], ["Si", 0.9616, 0.1159, 0.7306], ["O", 0.1408, 0.8354, 0.6304], ["Y", 0.119, 0.4613, 0.9325], ["O", 0.5973, 0.4187, 0.8005], ["O", 0.322, 0.6356, 0.9607], ["O", 0.2027, 0.3317, 0.6352], ["O", 0.6197, 0.9359, 0.7772], ["O", 0.3097, 0.171, 0.9618], ["O", 0.876, 0.5898, 0.9478], ["Si", 0.5715, 0.4737, 0.8847], ["O", 0.3239, 0.678, 0.7545], ["Si", 0.2037, 0.2901, 0.8303], ["O", 0.7325, 0.1096, 0.9446], ["O", 0.6447, 0.2668, 0.6344], ["Si", 0.2425, 0.3066, 0.8899], ["O", 0.2507, 0.6474, 0.8081], ["O", 0.97, 0.4133, 0.9649], ["O", 0.5853, 0.4463, 0.7282], ["Si", 0.4711, 0.05, 0.8372], ["O", 0.8797, 0.2581, 0.6319], ["O", 0.6581, 0.0283, 0.626], ["Y", 0.9868, 0.8292, 0.7586], ["O", 0.0548, 0.4801, 0.7691], ["O", 0.0702, 0.7504, 0.7955], ["Si", 0.2332, 0.4844, 0.6464], ["Si", 0.5653, 0.9876, 0.8845], ["O", 0.9774, 0.5407, 0.6611], ["O", 0.8278, 0.7993, 0.9665], ["Si", 0.4882, 0.4717, 0.7048], ["Si", 0.5174, 0.3511, 0.8289], ["O", 0.5912, 0.8355, 0.9579], ["O", 0.6442, 0.3585, 0.9611], ["O", 0.8348, 0.6418, 0.7417], ["O", 0.1722, 0.3148, 0.9619], ["O", 0.9983, 0.5996, 0.8457], ["Y", 0.8879, 0.0451, 0.8764], ["O", 0.4409, 0.0073, 0.8708], ["O", 0.0284, 0.128, 0.6999], ["O", 0.5968, 0.0219, 0.8323], ["O", 0.5842, 0.6002, 0.6828], ["O", 0.3955, 0.689, 0.8584], ["Si", 0.7218, 0.1823, 0.6454], ["Si", 0.5126, 0.7071, 0.8809], ["O", 0.1746, 0.5479, 0.6223], ["O", 0.3397, 0.2603, 0.7622], ["O", 0.8523, 0.9345, 0.9148], ["O", 0.7217, 0.1263, 0.8879], ["Y", 0.4821, 0.8103, 0.8117], ["Si", 0.1929, 0.9048, 0.8086], ["O", 0.0341, 0.0354, 0.9587], ["O", 0.5281, 0.4902, 0.631], ["O", 0.8181, 0.6343, 0.6377]]}, "structure_after_r2scan": {"lattice_angstrom": [[9.567, 5.524, 0.0], [-9.567, 5.524, 0.0], [0.0, 0.0, 47.097]], "sites_fractional": [["Ga", 0.01, 0.4924, 0.597], ["Ga", 0.1657, 0.8317, 0.593], ["Ga", 0.9986, 0.9955, 0.5885], ["Ga", 0.1703, 0.33, 0.5953], ["Ga", 0.3187, 0.657, 0.5931], ["Ga", 0.3366, 0.1634, 0.595], ["Ga", 0.5053, 0.498, 0.5937], ["Ga", 0.6636, 0.8283, 0.5989], ["Ga", 0.5106, 0.0016, 0.5997], ["Ga", 0.6663, 0.3274, 0.5972], ["Ga", 0.833, 0.6597, 0.5992], ["Ga", 0.8316, 0.1698, 0.5965], ["N", 0.1605, 0.6671, 0.5793], ["N", 0.3395, 0.999, 0.5821], ["N", 0.168, 0.1632, 0.582], ["N", 0.3362, 0.4971, 0.5817], ["N", 0.495, 0.8258, 0.5847], ["N", 0.5011, 0.3294, 0.582], ["N", 0.6736, 0.6689, 0.5826], ["N", 0.831, 0.9976, 0.5841], ["N", 0.6668, 0.1668, 0.5802], ["N", 0.8389, 0.4962, 0.585], ["N", 0.9942, 0.827, 0.5817], ["N", 0.0072, 0.3295, 0.581], ["Ga", 0.1653, 0.6663, 0.5392], ["Ga", 0.336, 0.0003, 0.541], ["Ga", 0.1686, 0.1683, 0.5398], ["Ga", 0.3339, 0.4997, 0.5403], ["Ga", 0.4996, 0.8338, 0.5419], ["Ga", 0.5011, 0.3325, 0.5407], ["Ga", 0.6688, 0.6681, 0.5413], ["Ga", 0.8304, 0.0001, 0.5408], ["Ga", 0.6658, 0.1668, 0.5404], ["Ga", 0.8343, 0.499, 0.5422], ["Ga", 0.9984, 0.8299, 0.5399], ["Ga", 0.0006, 0.3333, 0.5404], ["N", 0.0, 0.5, 0.527], ["N", 0.1667, 0.8333, 0.527], ["N", 0.0, 0.0, 0.527], ["N", 0.1667, 0.3333, 0.527], ["N", 0.3333, 0.6667, 0.527], ["N", 0.3333, 0.1667, 0.527], ["N", 0.5, 0.5, 0.527], ["N", 0.6667, 0.8333, 0.527], ["N", 0.5, 0.0, 0.527], ["N", 0.6667, 0.3333, 0.527], ["N", 0.8333, 0.6667, 0.527], ["N", 0.8333, 0.1667, 0.527], ["Ga", 0.0, 0.5, 0.4855], ["Ga", 0.1667, 0.8333, 0.4855], ["Ga", 0.0, 0.0, 0.4855], ["Ga", 0.1667, 0.3333, 0.4855], ["Ga", 0.3333, 0.6667, 0.4855], ["Ga", 0.3333, 0.1667, 0.4855], ["Ga", 0.5, 0.5, 0.4855], ["Ga", 0.6667, 0.8333, 0.4855], ["Ga", 0.5, 0.0, 0.4855], ["Ga", 0.6667, 0.3333, 0.4855], ["Ga", 0.8333, 0.6667, 0.4855], ["Ga", 0.8333, 0.1667, 0.4855], ["N", 0.1667, 0.6667, 0.4719], ["N", 0.3333, 1.0, 0.4719], ["N", 0.1667, 0.1667, 0.4719], ["N", 0.3333, 0.5, 0.4719], ["N", 0.5, 0.8333, 0.4719], ["N", 0.5, 0.3333, 0.4719], ["N", 0.6667, 0.6667, 0.4719], ["N", 0.8333, 1.0, 0.4719], ["N", 0.6667, 0.1667, 0.4719], ["N", 0.8333, 0.5, 0.4719], ["N", 0.0, 0.8333, 0.4719], ["N", 1.0, 0.3333, 0.4719], ["Ga", 0.1667, 0.6667, 0.4303], ["Ga", 0.3333, 1.0, 0.4303], ["Ga", 0.1667, 0.1667, 0.4303], ["Ga", 0.3333, 0.5, 0.4303], ["Ga", 0.5, 0.8333, 0.4303], ["Ga", 0.5, 0.3333, 0.4303], ["Ga", 0.6667, 0.6667, 0.4303], ["Ga", 0.8333, 1.0, 0.4303], ["Ga", 0.6667, 0.1667, 0.4303], ["Ga", 0.8333, 0.5, 0.4303], ["Ga", 0.0, 0.8333, 0.4303], ["Ga", 1.0, 0.3333, 0.4303], ["N", 0.0, 0.5, 0.4167], ["N", 0.1667, 0.8333, 0.4167], ["N", 0.0, 0.0, 0.4167], ["N", 0.1667, 0.3333, 0.4167], ["N", 0.3333, 0.6667, 0.4167], ["N", 0.3333, 0.1667, 0.4167], ["N", 0.5, 0.5, 0.4167], ["N", 0.6667, 0.8333, 0.4167], ["N", 0.5, 0.0, 0.4167], ["N", 0.6667, 0.3333, 0.4167], ["N", 0.8333, 0.6667, 0.4167], ["N", 0.8333, 0.1667, 0.4167], ["Ga", 0.0, 0.5, 0.3752], ["Ga", 0.1667, 0.8333, 0.3752], ["Ga", 0.0, 0.0, 0.3752], ["Ga", 0.1667, 0.3333, 0.3752], ["Ga", 0.3333, 0.6667, 0.3752], ["Ga", 0.3333, 0.1667, 0.3752], ["Ga", 0.5, 0.5, 0.3752], ["Ga", 0.6667, 0.8333, 0.3752], ["Ga", 0.5, 0.0, 0.3752], ["Ga", 0.6667, 0.3333, 0.3752], ["Ga", 0.8333, 0.6667, 0.3752], ["Ga", 0.8333, 0.1667, 0.3752], ["N", 0.1667, 0.6667, 0.3616], ["N", 0.3333, 1.0, 0.3616], ["N", 0.1667, 0.1667, 0.3616], ["N", 0.3333, 0.5, 0.3616], ["N", 0.5, 0.8333, 0.3616], ["N", 0.5, 0.3333, 0.3616], ["N", 0.6667, 0.6667, 0.3616], ["N", 0.8333, 1.0, 0.3616], ["N", 0.6667, 0.1667, 0.3616], ["N", 0.8333, 0.5, 0.3616], ["N", 0.0, 0.8333, 0.3616], ["N", 1.0, 0.3333, 0.3616], ["H", 0.3333, 1.0, 0.3399], ["H", 0.1667, 0.1667, 0.3399], ["H", 0.3333, 0.5, 0.3399], ["H", 0.5, 0.8333, 0.3399], ["H", 0.6667, 0.6667, 0.3399], ["H", 0.6667, 0.1667, 0.3399], ["H", 0.8333, 0.5, 0.3399], ["H", 0.0, 0.8333, 0.3399], ["H", 1.0, 0.3333, 0.3399], ["Ga", 0.9956, 0.4971, 0.9995], ["Ga", 0.1656, 0.8306, 0.0001], ["Ga", 0.9999, 0.0013, 0.0004], ["Ga", 0.1666, 0.3343, 0.002], ["Ga", 0.3288, 0.6655, 0.001], ["Ga", 0.3331, 0.1681, 0.0001], ["Ga", 0.5, 0.5058, 0.9989], ["Ga", 0.6699, 0.8332, 0.9973], ["Ga", 0.4958, 0.0005, 0.0031], ["Ga", 0.6655, 0.3436, 0.9991], ["Ga", 0.8348, 0.6795, 0.9964], ["Ga", 0.836, 0.179, 0.0028], ["N", 0.1637, 0.6634, 0.0142], ["N", 0.3282, 0.0002, 0.0144], ["N", 0.1644, 0.1661, 0.0145], ["N", 0.3328, 0.5008, 0.0141], ["N", 0.5012, 0.8325, 0.0136], ["N", 0.4967, 0.3375, 0.0134], ["N", 0.6676, 0.6698, 0.0134], ["N", 0.8313, 0.0056, 0.0112], ["N", 0.6674, 0.175, 0.013], ["N", 0.8339, 0.5098, 0.0125], ["N", 0.0012, 0.8368, 0.0134], ["N", 0.0023, 0.3338, 0.0159], ["Ga", 0.1662, 0.6659, 0.0551], ["Ga", 0.3313, 0.9999, 0.0554], ["Ga", 0.1666, 0.1665, 0.0553], ["Ga", 0.334, 0.5002, 0.0552], ["Ga", 0.5003, 0.8321, 0.0549], ["Ga", 0.4993, 0.3344, 0.0546], ["Ga", 0.6673, 0.6668, 0.0545], ["Ga", 0.8326, 0.9998, 0.0546], ["Ga", 0.6668, 0.1688, 0.0553], ["Ga", 0.8337, 0.5024, 0.054], ["Ga", 0.9996, 0.8326, 0.0547], ["Ga", 0.0012, 0.3342, 0.0563], ["N", 0.0, 0.5, 0.0687], ["N", 0.1667, 0.8333, 0.0687], ["N", 0.0, 0.0, 0.0687], ["N", 0.1667, 0.3333, 0.0687], ["N", 0.3333, 0.6667, 0.0687], ["N", 0.3333, 0.1667, 0.0687], ["N", 0.5, 0.5, 0.0687], ["N", 0.6667, 0.8333, 0.0687], ["N", 0.5, 0.0, 0.0687], ["N", 0.6667, 0.3333, 0.0687], ["N", 0.8333, 0.6667, 0.0687], ["N", 0.8333, 0.1667, 0.0687], ["Ga", 0.0, 0.5, 0.1103], ["Ga", 0.1667, 0.8333, 0.1103], ["Ga", 0.0, 0.0, 0.1103], ["Ga", 0.1667, 0.3333, 0.1103], ["Ga", 0.3333, 0.6667, 0.1103], ["Ga", 0.3333, 0.1667, 0.1103], ["Ga", 0.5, 0.5, 0.1103], ["Ga", 0.6667, 0.8333, 0.1103], ["Ga", 0.5, 0.0, 0.1103], ["Ga", 0.6667, 0.3333, 0.1103], ["Ga", 0.8333, 0.6667, 0.1103], ["Ga", 0.8333, 0.1667, 0.1103], ["N", 0.1667, 0.6667, 0.1239], ["N", 0.3333, 1.0, 0.1239], ["N", 0.1667, 0.1667, 0.1239], ["N", 0.3333, 0.5, 0.1239], ["N", 0.5, 0.8333, 0.1239], ["N", 0.5, 0.3333, 0.1239], ["N", 0.6667, 0.6667, 0.1239], ["N", 0.8333, 1.0, 0.1239], ["N", 0.6667, 0.1667, 0.1239], ["N", 0.8333, 0.5, 0.1239], ["N", 0.0, 0.8333, 0.1239], ["N", 1.0, 0.3333, 0.1239], ["Ga", 0.1667, 0.6667, 0.1654], ["Ga", 0.3333, 1.0, 0.1654], ["Ga", 0.1667, 0.1667, 0.1654], ["Ga", 0.3333, 0.5, 0.1654], ["Ga", 0.5, 0.8333, 0.1654], ["Ga", 0.5, 0.3333, 0.1654], ["Ga", 0.6667, 0.6667, 0.1654], ["Ga", 0.8333, 1.0, 0.1654], ["Ga", 0.6667, 0.1667, 0.1654], ["Ga", 0.8333, 0.5, 0.1654], ["Ga", 0.0, 0.8333, 0.1654], ["Ga", 1.0, 0.3333, 0.1654], ["N", 0.0, 0.5, 0.179], ["N", 0.1667, 0.8333, 0.179], ["N", 0.0, 0.0, 0.179], ["N", 0.1667, 0.3333, 0.179], ["N", 0.3333, 0.6667, 0.179], ["N", 0.3333, 0.1667, 0.179], ["N", 0.5, 0.5, 0.179], ["N", 0.6667, 0.8333, 0.179], ["N", 0.5, 0.0, 0.179], ["N", 0.6667, 0.3333, 0.179], ["N", 0.8333, 0.6667, 0.179], ["N", 0.8333, 0.1667, 0.179], ["Ga", 0.0, 0.5, 0.2206], ["Ga", 0.1667, 0.8333, 0.2206], ["Ga", 0.0, 0.0, 0.2206], ["Ga", 0.1667, 0.3333, 0.2206], ["Ga", 0.3333, 0.6667, 0.2206], ["Ga", 0.3333, 0.1667, 0.2206], ["Ga", 0.5, 0.5, 0.2206], ["Ga", 0.6667, 0.8333, 0.2206], ["Ga", 0.5, 0.0, 0.2206], ["Ga", 0.6667, 0.3333, 0.2206], ["Ga", 0.8333, 0.6667, 0.2206], ["Ga", 0.8333, 0.1667, 0.2206], ["N", 0.1667, 0.6667, 0.2342], ["N", 0.3333, 1.0, 0.2342], ["N", 0.1667, 0.1667, 0.2342], ["N", 0.3333, 0.5, 0.2342], ["N", 0.5, 0.8333, 0.2342], ["N", 0.5, 0.3333, 0.2342], ["N", 0.6667, 0.6667, 0.2342], ["N", 0.8333, 1.0, 0.2342], ["N", 0.6667, 0.1667, 0.2342], ["N", 0.8333, 0.5, 0.2342], ["N", 0.0, 0.8333, 0.2342], ["N", 1.0, 0.3333, 0.2342], ["H", 0.3333, 1.0, 0.2558], ["H", 0.1667, 0.1667, 0.2558], ["H", 0.3333, 0.5, 0.2558], ["H", 0.5, 0.8333, 0.2558], ["H", 0.6667, 0.6667, 0.2558], ["H", 0.6667, 0.1667, 0.2558], ["H", 0.8333, 0.5, 0.2558], ["H", 0.0, 0.8333, 0.2558], ["H", 1.0, 0.3333, 0.2558], ["Si", 0.0977, 0.5737, 0.6862], ["O", 0.4122, 0.5492, 0.7254], ["O", 0.4738, 0.0013, 0.9655], ["O", 0.416, 0.9581, 0.6399], ["Y", 0.5598, 0.9154, 0.6686], ["O", 0.2043, 0.7423, 0.6889], ["O", 0.2032, 0.0215, 0.7845], ["O", 0.1369, 0.7816, 0.9632], ["O", 0.1749, 0.1973, 0.9153], ["O", 0.6709, 0.5147, 0.9135], ["O", 0.086, 0.6334, 0.9154], ["Si", 0.2811, 0.9765, 0.6449], ["O", 0.3877, 0.3888, 0.8303], ["O", 0.4598, 0.6766, 0.9142], ["Si", 0.5733, 0.9812, 0.9445], ["O", 0.2162, 0.4449, 0.8923], ["Si", 0.8879, 0.6274, 0.6675], ["O", 0.3973, 0.6149, 0.6492], ["Si", 0.7636, 0.5152, 0.7265], ["O", 0.9592, 0.2631, 0.9118], ["O", 0.6944, 0.1319, 0.6766], ["O", 0.8385, 0.7132, 0.825], ["O", 0.1524, 0.1974, 0.8063], ["Si", 0.451, 0.7104, 0.734], ["O", 0.7811, 0.5253, 0.6919], ["Si", 0.7407, 0.4594, 0.9367], ["O", 0.8191, 0.9919, 0.738], ["O", 0.9536, 0.2687, 0.7398], ["O", 0.1738, 0.2222, 0.8623], ["O", 0.7845, 0.363, 0.9184], ["Si", 0.553, 0.6252, 0.6504], ["O", 0.8057, 0.4063, 0.7416], ["Si", 0.2277, 0.5802, 0.7798], ["O", 0.987, 0.7786, 0.6829], ["Y", 0.1712, 0.5733, 0.8556], ["Si", 0.9601, 0.4181, 0.7434], ["O", 0.8229, 0.8721, 0.7847], ["O", 0.488, 0.8122, 0.7077], ["O", 0.1385, 0.3979, 0.8333], ["Si", 0.7724, 0.8138, 0.8187], ["O", 0.2967, 0.4845, 0.7824], ["O", 0.6458, 0.7875, 0.6388], ["O", 0.1054, 0.8999, 0.8392], ["Si", 0.918, 0.8962, 0.9399], ["O", 0.6053, 0.7214, 0.815], ["O", 0.5951, 0.7481, 0.7524], ["Si", 0.9894, 0.732, 0.8306], ["O", 0.6318, 0.8919, 0.8786], ["O", 0.1471, 0.8904, 0.7286], ["O", 0.3854, 0.3529, 0.69], ["Si", 0.1425, 0.8463, 0.6969], ["O", 0.3471, 0.9478, 0.8196], ["Si", 0.0347, 0.7115, 0.9367], ["O", 0.5183, 0.5753, 0.9621], ["O", 0.6165, 0.4265, 0.8593], ["Si", 0.1833, 0.1882, 0.9493], ["O", 0.0025, 0.8308, 0.924], ["Y", 0.493, 0.498, 0.7743], ["Y", 0.2074, 0.192, 0.6738], ["Si", 0.2071, 0.1715, 0.7764], ["O", 0.4776, 0.208, 0.8279], ["O", 0.0711, 0.1079, 0.7547], ["O", 0.5078, 0.9498, 0.9136], ["O", 0.2435, 0.992, 0.6783], ["Si", 0.4724, 0.677, 0.9479], ["O", 0.8391, 0.944, 0.8397], ["Si", 0.7159, 0.904, 0.7646], ["O", 0.5935, 0.6365, 0.8751], ["O", 0.4135, 0.3775, 0.8938], ["O", 0.2971, 0.1253, 0.6337], ["O", 0.1683, 0.4813, 0.6775], ["Si", 0.8039, 0.2294, 0.9177], ["O", 0.0349, 0.5193, 0.7166], ["Si", 0.9705, 0.1347, 0.7321], ["O", 0.1475, 0.8455, 0.6311], ["Y", 0.1203, 0.4692, 0.9334], ["O", 0.6143, 0.451, 0.8019], ["O", 0.3211, 0.6419, 0.9611], ["O", 0.203, 0.3361, 0.6362], ["O", 0.6338, 0.9609, 0.7822], ["O", 0.3104, 0.1767, 0.9618], ["O", 0.8759, 0.5983, 0.9505], ["Si", 0.5746, 0.4886, 0.8861], ["O", 0.3285, 0.6995, 0.7549], ["Si", 0.2156, 0.3102, 0.8315], ["O", 0.7305, 0.1203, 0.9447], ["O", 0.6442, 0.2744, 0.6346], ["Si", 0.248, 0.3177, 0.8909], ["O", 0.2557, 0.6693, 0.809], ["O", 0.9678, 0.4154, 0.9653], ["O", 0.5938, 0.4669, 0.7291], ["Si", 0.4631, 0.0705, 0.8412], ["O", 0.8831, 0.2762, 0.631], ["O", 0.6666, 0.0412, 0.6263], ["Y", 0.9937, 0.8494, 0.7594], ["O", 0.062, 0.5, 0.7701], ["O", 0.0707, 0.7689, 0.7974], ["Si", 0.2352, 0.4903, 0.647], ["Si", 0.5701, 0.0075, 0.8811], ["O", 0.9849, 0.5551, 0.6619], ["O", 0.8242, 0.8081, 0.9674], ["Si", 0.4951, 0.4908, 0.706], ["Si", 0.5312, 0.3751, 0.8296], ["O", 0.5907, 0.8447, 0.957], ["O", 0.6403, 0.3728, 0.9622], ["O", 0.8442, 0.6615, 0.7422], ["O", 0.172, 0.3192, 0.9624], ["O", 0.0061, 0.6204, 0.8476], ["Y", 0.8869, 0.058, 0.8783], ["O", 0.4412, 0.0477, 0.8751], ["O", 0.0344, 0.1403, 0.7012], ["O", 0.5839, 0.025, 0.8419], ["O", 0.5899, 0.6153, 0.6832], ["O", 0.3987, 0.7128, 0.8604], ["Si", 0.7268, 0.1957, 0.6453], ["Si", 0.5181, 0.7254, 0.882], ["O", 0.1759, 0.5515, 0.6229], ["O", 0.3513, 0.2808, 0.7637], ["O", 0.8512, 0.9459, 0.9162], ["O", 0.7274, 0.1442, 0.8879], ["Y", 0.4833, 0.8238, 0.8146], ["Si", 0.1948, 0.9222, 0.8103], ["O", 0.0357, 0.0404, 0.9591], ["O", 0.5348, 0.4984, 0.6315], ["O", 0.8267, 0.6488, 0.6382]]}, "definitions": "The barrier for holes is the channel's valence edge less the insulator's, and that for electrons is the insulator's conduction edge less the channel's. By our own rule, the glass's valence edge passes over one filled level for every 20 anions, which in oxides usually puts it 0.2 to 0.7 eV under the highest, and with nitrogen can put it further. Its conduction edge passes over up to as many empty levels that are spread over fewer than ten atoms.", "run_times": ["r²SCAN and HSE06 on the channel's crystal (4 atoms): 11 s on 16 vCPUs (Intel Xeon).", "melt, quench and vibrations of the glass with PET-MAD, 6 runs (116 atoms): 2,917 to 3,143 s each on 4 vCPUs (AMD EPYC).", "r²SCAN relaxation of the glass in the DFT code, 6 runs (116 atoms): 120 to 729 s each on 16 vCPUs (AMD EPYC, Intel Xeon).", "levels of the glass in the DFT code, once with HSE06 and twice with dielectric-dependent PBE0, 6 runs (116 atoms): 244 to 573 s each on 16 vCPUs (AMD EPYC, Intel Xeon).", "melt and quench of the insulator on the channel with PET-MAD, 10 runs (293 atoms): 871 to 1,643 s each on 16 vCPUs (AMD EPYC, Intel Xeon).", "r²SCAN relaxation of the stack in the DFT code, 10 runs (383 atoms): 288 to 1,454 s each on 16 vCPUs (AMD EPYC, Intel Xeon)."]}